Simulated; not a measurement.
{"film": "amorphous In–Ga–Zn oxide (In:Ga:Zn = 1:4:1)", "defect": "one H in an oxygen vacancy", "method": "Plane-wave PAW DFT in VASP 6.6.1, with the potentials In_d, Ga_d_GW, Zn, O and H, at 450 eV, in a periodic amorphous cell of about 72 metal atoms, made self-consistent at the one k-point (¼, ¼, ¼). Each run begins with a rough one in PBEsol, which in a charged cell gives a BRMIX warning, as it starts from neutral atoms. Every run is a single point at a structure that r²SCAN relaxed in our DFT code, in a cell that a learned potential had quenched. A defect's structure is a minimum from a search about one site. It needn't be the lowest there, nor its charge the stable one. The cell has one defect for about 100 O, and a uniform background cancels any charge. Its O are matched to the perfect film's by the least movement, which also names any vacant site, and a distance from the defect is from the nearest of that site and its H. r²SCAN and LAK are meta-GGAs, and HSE06 is a screened hybrid. A quadrupole coupling, as NMR sees it, is C_Q = eQV_zz/h, where V_zz is the largest principal value in size of the electric field gradient at the nucleus, with the atoms at rest and no spin. η is that tensor's asymmetry, from 0 to 1, and near 1 the sign of C_Q means little. Q is 2.85783 for ²H, −25.58 for ¹⁷O, 772 for ¹¹⁵In, 107 for ⁷¹Ga and 122 for ⁶⁷Zn, in mb (Pyykkö, Mol. Phys. 116, 1328, 2018), the last good to 8%. The cores are frozen, so their polarisation is left out. The atoms described are any H, any hydroxyl's O, the nearest metal to any H on metal and, where electrons are trapped, the nearby metal or pair of metals whose spheres gain most s electrons in r²SCAN. Beside an H, those must also match the metals that hold the electrons in our DFT code. If that leaves no O or no metal, the most changed one is added, which is that within 4 Å whose 1s level the defect moves most, up or down. In, Ga and Zn count as bonded to O within 2.65, 2.35 and 2.5 Å, and to H within 2.45, 2.2 and 2.25, and H to O within 1.3.", "film's_making": "The film is modelled by 8 cubic, periodic and stoichiometric cells of 174 atoms, with no surface and no hydrogen of their own. A learned potential cooled each from a melt, at 10 K/ps from 1,900 to 700 K, at no pressure. r²SCAN relaxed the cells to zero pressure, though a cube keeps a shear stress of about 1 GPa, and aged them: it put a vacancy (neutral, and +2) or a proton at each O, or a hydride beside each metal atom, relaxed, undid that and relaxed again, and kept any form that was over 0.04 eV lower with no O–O or metal–metal bond. A wider search can still find lower ones. A sputtered or ALD film isn't made so, and its structure may differ.", "known_errors": "Against PySCF's r²SCAN with all electrons in 11 small molecules, the gradients at In, Ga and Zn were on average 10 to 12% too small with the usual potentials, and 2 to 4% with semicore ones, which free the next s and p shells. With either they were about 4% too small at O, and 3% too large at H. In four cells of amorphous InGaZnO₄, semicore potentials raised In's by 10%, Ga's by 9% and Zn's by 4%. No value here is corrected for that. In five defects' cells with the usual potentials, a cutoff of 600 eV or four k-points moved an element's in r²SCAN by under 1% on average. No larger cell was tried, and no second code has repeated a film.", "lab_check": "Against seven measured couplings of Zn, Ga and O in crystalline oxides and hydroxides, r²SCAN's median miss was 20%, which misses our bar of 15%, LAK's 20% and HSE06's 18%. r²SCAN's were 20 to 26% too small at three Ga, 43% at the one Zn, and up to 17% too large at three O. With semicore potentials, which we tried afterwards, its median miss was 18%. We found none at In or H, or in a film.", "series": "Quadrupole couplings: single H atoms in oxygen vacancies in amorphous In–Ga–Zn oxide (In:Ga:Zn = 1:4:1)", "cell": {"name": "cell 4, site 149", "atoms_with_no_defect": "In12 Ga48 Zn12 O102", "side_Å": 12.87, "film's_density_g/cm³": 5.53}, "charge": "+1", "hydrogen_is": "H on metal", "metals_about_the_vacant_site_in_the_perfect_film": "InGa2Zn", "atoms_within_4_Å_of_the_defect_or_described_below,_by_their_numbers_in_this_cell,_xyz_in_Å": "the vacant site: 0.02 -0.10 -0.45; H 173: 0.00 0.00 0.00; Ga 48: -1.07 -1.13 0.47; Zn 70: 0.78 1.38 0.78; Ga 33: -0.41 1.32 -2.27; In 2: 1.26 -1.75 -1.66; O 92: 1.14 0.18 -2.56; O 99: -0.02 -2.64 -0.09; O 155: 0.67 2.33 -1.04; O 139: -2.50 -1.01 -0.67; O 79: -2.01 1.67 -1.32; O 83: 2.70 -1.09 -0.21; O 170: -0.48 1.87 2.15; O 75: -1.76 -0.94 2.12; O 169: 1.33 -1.48 2.25; O 171: -1.54 -0.05 -3.15; O 82: 2.52 1.16 1.59; Ga 58: 2.83 -0.64 1.63; O 118: -0.51 -2.66 -2.69; Ga 26: -3.07 0.22 -2.08; Ga 42: -1.59 0.76 3.06; In 0: 2.62 1.75 -2.29; Ga 55: -1.19 -3.65 -1.30; Zn 62: 1.13 -3.34 1.66", "nuclei": [{"nucleus": "²H of atom 173", "is": "an H on metal", "neighbours_(and_how_many_O_each_metal_has)": "Ga at 1.62 Å (3 O), Zn at 1.76 Å (4 O); nearest O at 2.64 and 2.64 Å", "C_Q_MHz": {"r²SCAN": 0.075, "LAK": 0.078, "HSE06": 0.077}, "η": {"r²SCAN": 0.28, "LAK": 0.28, "HSE06": 0.28}}, {"nucleus": "¹⁷O of atom 92", "is": "the most changed O within 4 Å", "neighbours_(and_how_many_O_each_metal_has)": "Ga at 1.94 Å (5 O), In at 2.13 Å (5 O), Ga at 2.15 Å (5 O), In at 2.18 Å (6 O)", "from_the_defect_Å": 2.41, "in_the_perfect_film": "Ga at 1.97 Å (5 O), Ga at 1.99 Å (6 O), In at 2.16 Å (6 O), In at 2.17 Å (6 O)", "moved_from_there_Å": 0.2, "in_the_perfect_film_in_r²SCAN": {"C_Q_MHz": 1.61, "η": 1.0}, "C_Q_MHz": {"r²SCAN": -2.54, "LAK": -2.4, "HSE06": -2.68}, "η": {"r²SCAN": 0.6, "LAK": 0.62, "HSE06": 0.56}}, {"nucleus": "⁷¹Ga of atom 48", "is": "the nearest metal to an H on metal", "neighbours": "O at 1.80, 1.83 and 1.93 Å; H at 1.62 Å; nearest metal Ga at 3.08 Å", "from_the_defect_Å": 1.62, "in_the_perfect_film": "O at 1.81, 1.83, 1.84 and 1.94 Å; nearest metal Ga at 3.02 Å", "moved_from_there_Å": 0.13, "in_the_perfect_film_in_r²SCAN": {"C_Q_MHz": 19.5, "η": 0.83}, "C_Q_MHz": {"r²SCAN": 18.4, "LAK": 18.3, "HSE06": 18.9}, "η": {"r²SCAN": 0.71, "LAK": 0.72, "HSE06": 0.71}}], "other_atoms_within_4_Å": {"columns": "the atom (and its neighbours), its distance from the defect in Å, C_Q in MHz in the perfect film in r²SCAN, the same here in r²SCAN, LAK and HSE06, and η here in r²SCAN", "rows": ["Zn 70 (4 O and 1 H, was 5 O) 1.76 21.5 21.5 21.4 21.6 0.37", "Ga 33 (5 O, was 6 O) 2.34 11.5 18.1 18.1 18.7 0.35", "In 2 (5 O, was 6 O) 2.39 72 99 98 105 0.72", "O 99 (InGa2Zn) 2.57 2.39 1.70 1.67 1.71 0.88", "O 155 (InGa2Zn) 2.58 -3.45 -2.74 -2.62 -2.88 0.61", "O 139 (Ga3) 2.69 4.85 4.89 4.53 5.09 0.67", "O 79 (Ga3) 2.83 5.17 4.97 4.66 5.12 0.40", "O 83 (InGa2) 2.87 5.75 5.74 5.38 5.96 0.63", "O 170 (Ga2Zn) 2.89 5.44 5.38 4.97 5.60 0.51", "O 75 (Ga3) 2.91 6.60 6.45 6.10 6.61 0.17", "O 169 (Ga2Zn) 3.00 3.75 3.51 3.27 3.65 0.82", "O 171 (Ga3Zn) 3.12 3.46 3.29 3.13 3.40 0.89", "O 82 (Ga2Zn) 3.20 4.23 4.23 3.91 4.41 0.73", "Ga 58 (4 O) 3.33 12.0 14.3 14.3 14.8 0.18", "O 118 (InGa2) 3.45 5.16 5.24 4.86 5.45 0.58", "Ga 26 (5 O) 3.50 23.3 23.7 23.7 24.5 0.33", "Ga 42 (5 O) 3.53 12.3 11.4 11.5 11.9 0.28", "In 0 (6 O) 3.69 -284 -299 -296 -316 0.56", "Ga 55 (4 O) 3.84 16.4 18.8 19.0 19.4 0.95", "Zn 62 (5 O) 3.90 20.6 25.6 26.2 25.9 0.40"]}, "run_times": ["r²SCAN ground state, with core levels and field gradients, in VASP, 2 runs (174 atoms): 761 to 909 s each on 16 vCPUs (AMD EPYC, Intel Xeon).", "LAK ground state, with core levels and field gradients, in VASP (174 atoms): 838 s on 16 vCPUs (Intel Xeon).", "HSE06 ground state, with core levels and field gradients, in VASP (174 atoms): 4,381 s on 16 vCPUs (AMD EPYC)."]}